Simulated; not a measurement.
{"formula": "Cs3Re3S4I4", "space_group": "Fm-3m", "property": "dielectric response", "method": {"name": "r²SCAN perturbation theory for the field, and r²SCAN+rVV10 finite displacements for the vibrations, at 0 K", "program": "dft", "known_error": "In our tests against measurements, in r²SCAN, electronic permittivities under 5, in transition metals' compounds, were typically 10% off (4 crystals), and static ones under 20 were 4% off (85, mostly measured at room temperature)."}, "notes": ["The indices and the reflectance, at normal incidence, hold well below the gap and above the vibrations, and the polarisability is by Clausius and Mossotti's relation.", "Tensors have x along a and y in the plane of a and b, and a Born tensor is that of the atom at its site's listed position, with a row for each direction of the field. An element's sites are numbered in the structure's order.", "The listed frequencies are harmonic, at Γ and transverse, with each degenerate set given once. Stability away from Γ wasn't calculated.", "The values leave out spin–orbit coupling.", "The remaining notes are on the crystal's structure and ground state.", "The gap in r²SCAN+rVV10 is typically 20 to 30% too narrow, by our tests.", "With spin–orbit coupling a gap in r²SCAN+rVV10 is usually too narrow, so it needn't be nearer the real one than the gap without."], "caution": "The crystal's structure or ground state is in some doubt; see the notes after the results.", "structure": {"cell": {"a": 15.795}, "sites": [["Cs", "24d", 0, 0.25, 0.25], ["Re", "24e", 0.1159, 0, 0], ["S", "32f", 0.1076, 0.1076, 0.1076], ["I", "8c", 0.25, 0.25, 0.25], ["I", "24e", 0.2928, 0, 0]], "relaxed_in": "r²SCAN+rVV10", "starting_structure": "a measured one from the Crystallography Open Database"}, "values": {"static_permittivity": 5.93, "electronic_permittivity": 3.95, "ionic_permittivity": 1.98, "refractive_index": 1.99, "principal_refractive_indices": [1.989, 1.989, 1.989], "birefringence": 0.0, "reflectance_below_the_gap": 0.109, "electronic_polarisability_Å3_per_formula_unit": 58.4, "static_permittivity_tensor": [[5.93, 0, 0], [0, 5.93, 0], [0, 0, 5.93]], "electronic_permittivity_tensor": [[3.95, 0, 0], [0, 3.95, 0], [0, 0, 3.95]], "born_charges_e": [{"site": "Cs", "mean": 1.35, "tensor": [[1.12, 0, 0], [0, 1.46, 0.68], [0, 0.68, 1.46]]}, {"site": "Re", "mean": 0.67, "tensor": [[0.79, 0, 0], [0, 0.61, 0], [0, 0, 0.61]]}, {"site": "S", "mean": -0.59, "tensor": [[-0.59, -0.21, -0.21], [-0.21, -0.59, -0.21], [-0.21, -0.21, -0.59]]}, {"site": "I1", "mean": -1.46}, {"site": "I2", "mean": -0.74, "tensor": [[-1.44, 0, 0], [0, -0.39, 0], [0, 0, -0.39]]}], "infrared_active_frequencies_cm-1": [37, 45, 60, 63, 68, 129, 243, 310, 402], "permittivity_that_each_adds": [0.0, 0.25, 0.75, 0.02, 0.84, 0.05, 0.03, 0.0, 0.03], "other_optical_frequencies_cm-1": [33, 36, 45, 54, 56, 60, 61, 62, 92, 105, 120, 187, 202, 218, 260, 277, 279, 284, 286, 293, 392, 393, 422], "highest_polar_longitudinal_frequency_cm-1": 403}, "ground_state": {"method": "r²SCAN+rVV10", "program": "dft", "energy_above_hull_meV_per_atom": 0, "magnetic_order": "none"}, "notes_on_the_results": {"notes": ["Of the 1.98 that the ions add to the mean permittivity, 0.84 comes from the vibration at 68 cm⁻¹ (kinetic energy 81% Cs and 18% I), 0.75 from that at 60 cm⁻¹ (54% I and 45% Cs) and 0.25 from that at 45 cm⁻¹ (78% Cs and 13% Re). The polar vibrations' mean frequency, weighted by what each adds and taken over inverse squares, is 62 cm⁻¹.", "The lowest optical vibration's kinetic energy is 78% Cs and 22% I, and the highest one's 100% S.", "The structure's symmetry forbids piezoelectricity.", "The remaining notes are on the crystal's structure and ground state.", "The ground state's band edges weren't searched for again with spin–orbit coupling, so its gap with that may be too wide."]}, "run_times": {"this_property": ["r²SCAN+rVV10 finite-difference Γ-point phonons with their ground state (28 atoms, 16 k-points): 79 s on 16 vCPUs (AMD EPYC).", "r²SCAN DFPT permittivity and Born charges with their ground state (28 atoms, 16 k-points, further k-points of its own for the field's response): 27 s on 16 vCPUs (AMD EPYC).", "Together these used 28 vCPU-minutes."]}}